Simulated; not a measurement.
{"formula": "Ra2AgO3", "space_group": "Immm", "property": "optical response and colour of a metal", "method": {"name": "r²SCAN", "program": "dft", "known_error": "In our tests on 21 metals, its reflectance near 633 nm missed the measured one by 4 percentage points in the median, but by 19 to 28 in copper, TiN and AuAl₂, and in an earlier test by 38 in VN."}, "notes": ["The spectrum is that of independent particles, without local fields or spin–orbit coupling. The free electrons' damping isn't calculated, but taken as 0.1 eV. The transitions between bands are smeared by 0.1 eV, and their lifetimes, which would smooth peaks and dips, are left out.", "A reflectance is a flat surface's at normal incidence, and the colour is that of its mirror reflection in daylight. They and ε are means over polarisations. The film is free-standing and has that mean ε, and the sunlight is AM1.5G. The sphere is far smaller than the wavelength, and a value for a range is a mean over photon energy. The dip is the lowest clear local minimum from 390 to 750 nm, and its place is only rough.", "The lowest plasmon is taken as the first energy at which ε₁ rises through zero with an ε₂ under 2, or under 5 if that zero is sharp. The strongest peak of energy loss can lie far higher.", "The remaining notes are on the crystal's structure and ground state.", "Nearly all the compounds of Ra from which the hull is built are copies of like elements' compounds, so a missing competing phase is likelier than usual."], "caution": "Some of these results are doubtful; see the notes after them.", "structure": {"cell": {"a": 3.89, "b": 4.378, "c": 13.817}, "sites": [["Ag", "2a", 0, 0, 0], ["Ra", "4i", 0, 0, 0.3536], ["O", "2d", 0.5, 0, 0.5], ["O", "4i", 0, 0, 0.1544]], "relaxed_in": "r²SCAN", "starting_structure": "a guess, made by putting other elements into another crystal's structure, with its cell estimated from like compounds, by learned potentials and a fit to DFT's volumes"}, "values": {"unscreened_plasma_energy_of_free_electrons_eV": 2.5, "least_unscreened_plasma_energy_over_polarisations_eV": 0.12, "polarisation_of_plasmon_and_onset": "along b", "lowest_plasmon_eV": 1.96, "interband_onset_eV": 2.36, "width_of_clear_window_above_plasmon_eV": 0.4, "reflectance_percent": {"450 nm": 14, "550 nm": 16, "633 nm": 21, "650 nm": 27}, "permittivity_at_633_nm": {"ε1": 4.7, "ε2": 0.91}, "dip_in_reflectance": {"wavelength_nm": 460, "reflectance_percent": 14}, "interband_ε2": {"0.5 eV": 0.0, "0.75 eV": 0.0, "1 eV": 0.0, "1.25 eV": 0.01, "1.5 eV": 0.11, "2 eV": 0.94, "3 eV": 1.7, "5 eV": 1.9}, "colour_CIELAB": {"L*": 47, "a*": 2, "b*": 3, "C*": 4}, "sunlight_absorbed_by_an_opaque_piece_percent": 69, "daylight_through_a_10_nm_film_percent": 79, "width_of_hyperbolic_range_eV": 1.59, "absorption_of_a_small_sphere_in_water_um2_per_um3": {"400 to 700 nm": 6.4, "700 to 1350 nm": 16}, "mean_interband_ε2_from_800_to_2500_nm": 0.02}, "ground_state": {"method": "r²SCAN", "program": "dft", "energy_above_hull_meV_per_atom": 0, "magnetic_order": "none"}, "notes_on_the_results": {"notes": ["The free electrons' plasma energy is 2.50 eV (0.1 along a, 4.3 along b and 0.3 along c). The plasmon is given for light polarised along b, where the crystal conducts best. With the transitions between bands, the lowest plasmon lies at 1.96 eV, where that polarisation's ε₁ rises through zero and ε₂, with the free electrons' part, is 0.42. By axis, the lowest plasmons are: none under 8 eV along a, 1.96 eV along b and 3.83 eV along c.", "Up to 8 eV, the mean ε₂ of the transitions between bands has 5 peaks, of which the lowest in energy and the most prominent are 2.8 at 2.4 eV, 5.2 at 3.5 eV, 3.3 at 6.4 eV and 3.9 at 7.6 eV. For light polarised along b, the ε₂ of the transitions between bands first reaches 1 at 2.36 eV. It stays under 1 from the plasmon up to 2.36 eV, which is a clear window of 0.40 eV.", "At 633 nm, by axis, ε is 4.8 + 0.03i along a, −0.01 + 0.42i along b and 9.4 + 2.3i along c. Depending on the polarisation, it reflects 14% along a, 22% along b and 27% along c, a contrast of 13 points.", "Between 0.5 and 5 eV, a small sphere of it in water absorbs with its most prominent peak at 1.53 eV, where its cross-section for each volume is 103 μm² per μm³ and ε is −3.5 + 0.52i for the polarisation that absorbs most. The sphere's plasmon needs ε₁ near −3.5 and a small ε₂.", "From 0.3 eV, the lowest energy that is looked at, to 1.89 eV the crystal is hyperbolic: ε₁ is negative for one polarisation and positive for another, and in both larger in size than ε₂. The loss matters least at 1.18 eV, where ε is 4.5 + 0.00i along a, −9.0 + 1.1i along b and 7.0 + 0.01i along c. Its upper end is set by the negative ε₁, and just beyond it ε is −0.36 + 0.41i along b.", "Its free electrons move almost only along one direction. Such a metal often opens a gap by a Peierls distortion, which needs a larger cell or less symmetry than the relaxation allows.", "The remaining notes are on the crystal's structure and ground state.", "By the formula's charges, there are holes on its Ag or its anions, which r²SCAN may spread too far. So the real crystal may have moments or a gap, as most other salts with such holes do in our calculations."]}, "run_times": {"this_property": ["r²SCAN single point with independent-particle optics (6 atoms, 480 k-points, 45 empty bands, k·p interpolation between the k-points): 15 min on 4 vCPUs (Intel Xeon)."]}}